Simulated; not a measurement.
{"formula": "NbCo5Ga4", "space_group": "P4/mmm", "property": "plasma frequency and Fermi velocity", "method": {"name": "r²SCAN", "program": "The DFT code and BoltzTraP2 26.3.1", "known_error": "In our tests on 28 metals, its plasma frequencies missed the measured ones by 13% in the median and were mostly too high, most of all in the magnets Fe and FeSn, at 1.7 and 2.6 times the measured."}, "notes": ["BoltzTraP2 interpolated the bands from 2682 irreducible k-points. The sums over the Fermi surface are at 300 K, without spin–orbit coupling. The plasma frequency is Drude's, unscreened. All electrons are taken to have one mean free path λ, which isn't calculated. Correlations that make electrons heavier are left out.", "These are the figures of the magnetic order that is given, and can change much with that order.", "The remaining notes are on the crystal's structure and ground state.", "r²SCAN puts the magnetic metals Cr, Fe and Co too low in energy beside many of their compounds, so one that has been made can seem unstable, most of all where that element is among its competing phases.", "r²SCAN can give a metal moments that are too large, or that the real one lacks, and can choose the wrong order."], "caution": "The crystal's structure or ground state is in some doubt; see the notes after the results.", "values": {"plasma_frequency_eV": 3.09, "rms_fermi_velocity_1e5_m_per_s": 3.79, "resistivity_times_mean_free_path_1e-16_ohm_m2": 21.1, "lowest_plasma_frequency_eV": 2.45, "highest_plasma_frequency_eV": 3.36, "resistivity_times_mean_free_path_along_best_axis_1e-16_ohm_m2": 17.5, "resistivity_times_mean_free_path_along_worst_axis_1e-16_ohm_m2": 36.2}, "structure": {"cell": {"a": 2.883, "c": 14.81}, "sites": [["Nb", "1a", 0, 0, 0], ["Co", "1d", 0.5, 0.5, 0.5], ["Co", "2h", 0.5, 0.5, 0.1157], ["Co", "2h", 0.5, 0.5, 0.3104], ["Ga", "2g", 0, 0, 0.2116], ["Ga", "2g", 0, 0, 0.4041]], "relaxed_in": "r²SCAN", "starting_structure": "a calculated one from the Alexandria database"}, "ground_state": {"method": "r²SCAN", "program": "dft", "energy_above_hull_meV_per_atom": 67, "magnetic_order": "antiferromagnetic"}, "notes_on_the_results": {"notes": ["The plasma frequency is 3.36 eV in the ab plane and 2.45 along c, with a root mean square of 3.09. On their own k-mesh, these sums have 0.31 states per eV and atom at the Fermi level.", "The resistivity times λ is 17.5 × 10⁻¹⁶ Ω m² in the ab plane and 36.2 along c, with a harmonic mean of 21.1.", "The remaining notes are on the crystal's structure and ground state.", "In its magnetic order, a distortion strains the crystal by up to 2.5%, which is averaged out in the structure that is given."]}, "run_times": {"this_property": ["r²SCAN single point with band energies, 19 runs (20 atoms, 392 k-points, spin-polarised): from 45 s (bands at 70 k-points) to 2.2 min (bands at 320 k-points) on 16 vCPUs, summing to 30 min.", "BoltzTraP2, band interpolation and Boltzmann transport, 5 runs (20 atoms, 18 bands): from 4 s (70 irreducible k-points) to 44 s (2,682 irreducible k-points) on 4 vCPUs (AMD EPYC), summing to 69 s.", "Together these used 8.0 vCPU-hours."]}}